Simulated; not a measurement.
{"formula": "Eu2Pt3Sn5", "space_group": "Cmc2_1", "property": "magnetic ground state among collinear orders", "method": {"name": "r²SCAN", "program": "dft", "known_error": "On compounds whose moments are Eu's in our tests, it told rightly whether a magnet has a net moment or is an antiferromagnet in 40 of 65, gave a net moment to 25 of the 51 antiferromagnets, and gave moments to all 6 that have no magnetic order. Its competing phases and elements may have used any of our builds. Put on one zero, their energies agreed within 0.13 meV per atom in nine of ten, but about one magnetic run in fifty ended in another state."}, "notes": ["The moments are spins alone, and a site's is that within a sphere whose radius is about 0.4 of its atom's shortest bond.", "A label such as Eu1 counts that element's sites, in the structure's order.", "The values with spin–orbit coupling rest on a further run, with no atom moved and the spins started along c. All the others leave it out.", "r²SCAN puts Eu's filled 4f levels too high, which narrows the gap of a compound of divalent Eu or closes it, and its volume can be 5% too small.", "r²SCAN can choose the wrong magnetic order in a metal."], "caution": "Some of these results are doubtful; see the notes after them.", "values": {"magnetic_order": "antiferromagnetic", "kind_of_order_is_decided_in_this_method": false, "net_moment_μB_per_formula_unit": 0.0, "site_moments_μB": {"Eu1": [6.7, -6.7], "Eu2": [6.82, -6.82]}, "with_spin_orbit": {"sizes_of_spin_moments_μB": {"Eu": {"from": 6.65, "to": 6.79}}}, "without_it_on_the_same_k_points": {"sizes_of_spin_moments_μB": {"Eu": {"from": 6.7, "to": 6.82}}}, "list_of_orders": [{"order": "the ground state's order (spins opposed in half of the Eu1–Eu1 pairs at 3.90 Å, all at 4.54 Å and half of the Eu1–Eu2 pairs at 5.73 Å)", "energy_meV_per_magnetic_atom": -4.8}, {"order": "spins opposed in all of the Eu1–Eu1 pairs at 3.90 Å, all at 4.54 Å and half of the Eu1–Eu2 pairs at 5.73 Å", "energy_meV_per_magnetic_atom": -3.8}, {"order": "spins opposed in none of the Eu1–Eu1 pairs at 3.90 Å, none at 4.54 Å and all of the Eu1–Eu2 pairs at 5.73 Å", "energy_meV_per_magnetic_atom": -3.6}, {"order": "parallel spins", "energy_meV_per_magnetic_atom": 0}]}, "structure": {"cell": {"a": 4.54, "b": 26.808, "c": 7.414}, "sites": [["Eu", "4a", 0, 0.0226, 0], ["Eu", "4a", 0, 0.3264, 0.019], ["Pt", "4a", 0, 0.1067, 0.7415], ["Pt", "4a", 0, 0.2786, 0.527], ["Pt", "4a", 0, 0.4484, 0.7848], ["Sn", "4a", 0, 0.0972, 0.3736], ["Sn", "4a", 0, 0.2051, 0.8146], ["Sn", "4a", 0, 0.2095, 0.2374], ["Sn", "4a", 0, 0.381, 0.4914], ["Sn", "4a", 0, 0.4516, 0.1637]], "relaxed_in": "r²SCAN", "starting_structure": "a calculated one from the Open Quantum Materials Database"}, "ground_state": {"method": "r²SCAN", "program": "dft", "energy_above_hull_meV_per_atom": 0}, "notes_on_the_results": {"notes": ["By their coarse meshes of k-points, the list's energies can be several meV off.", "The magnetic order is undecided, since the lowest states are too close to rank with confidence. One of them has a net moment of 6.9 μB per formula unit, and the values are for another. Spins are opposed in half of the Eu1–Eu1 pairs at 3.90 Å and in all at 4.54 Å.", "This is the lowest state found from 14 collinear starts. The list's distances and energies, per Eu, are from rougher runs with fewer k-points, on the structure relaxed from parallel spins. With the full k-points, and relaxed only where that promised a gain, this state lies 4.3 meV per Eu below parallel spins. Relaxing this order promised next to no gain, so its structure is the one to which the parallel start relaxed. The list leaves out further states, from −3.5 up.", "Spin–orbit coupling takes the ground state's density of states at the Fermi level from 0.48 to 0.70 per eV per atom. So large a change may come from a sharp peak, and is then unreliable."]}}